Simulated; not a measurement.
{"formula": "Li4MnSbO6", "space_group": "C2", "property": "orbital make-up of the electronic states", "method": {"name": "r²SCAN+U (U = 1.7 eV on Mn), with Löwdin's projections of the states", "program": "our DFT code", "known_error": "In our tests on eleven compounds of Cr to Ni, VASP's U, which acts on other orbitals than our DFT code's, gave the d states 1 to 9 points more of the valence edge, in one made the lowest empty state another band's, and moved the d states' centre up by up to 0.4 eV and the anion's p down by up to 0.6 in the five where those were compared, while another choice of orbitals often changes a share by 10 to 60% of itself."}, "notes": ["Our DFT code projects the states on free atoms' orbitals, made orthogonal by Löwdin's method, and our own script averages over energy, so counts and shares are approximate.", "A shell's centre is the mean energy of the middle 80% of its filled states, over all its element's atoms, and its marks are the means around their 10% and 90% points. Its count includes its share of the bonds, so a formally empty shell has one too.", "What a shell has below the lowest energy that is counted, as in the 2s bands of N, O and F, is left out, so its count can be short.", "Energies are from the valence-band top, and states are counted down to −12 eV, or −17 for Sb 5s. A shell may have gaps between its marks, so its centre is a mean and needn't be a level. Weight in a distant band can pull a mark far out, and the centre too.", "The U lowers the filled states of the shell that it acts on and raises the empty ones, so these figures depend on its size.", "The shares of the highest filled and the lowest empty state are means over any states that are degenerate with them. Those within 0.3 eV can differ, since a flatter band nearby can outweigh that state.", "The rest of the states lies in shells that aren't named, such as most elements' outer s, or in no orbital, as between the atoms. Most metals' empty p shells aren't projected on, so their neighbours' counts and shares take in part of that weight.", "These states are calculated without spin–orbit coupling, which would split Sb 5p.", "The remaining notes are on the crystal's structure and ground state.", "In our tests on oxides, the gap in r²SCAN with a U missed measured ones by 0.5 eV on average, and was about as often too wide as too narrow.", "r²SCAN+U can choose the wrong magnetic order, or give one to a crystal that really has none."], "caution": "The crystal's structure or ground state is in some doubt; see the notes after the results.", "structure": {"cell": {"a": 5.094, "b": 9.048, "c": 5.096, "beta": 108.11}, "sites": [["Li", "2a", 0, 0, 0], ["Li", "2a", 0, 0.3141, 0], ["Li", "2a", 0, 0.6567, 0], ["Li", "2b", 0, 0.1589, 0.5], ["Mn", "2b", 0, 0.8276, 0.5], ["Sb", "2b", 0, 0.4952, 0.5], ["O", "4c", 0.2295, 0.6516, 0.7359], ["O", "4c", 0.237, 0.4841, 0.2608], ["O", "4c", 0.2446, 0.8362, 0.2804]], "relaxed_in": "r²SCAN+U (U = 1.7 eV on Mn)", "starting_structure": "a calculated one from the Open Quantum Materials Database"}, "values": {"filled_shells": {"Mn 3d": {"electrons_per_atom": 4.9, "centre_eV": -4.04, "lower_mark_eV": -6.3, "upper_mark_eV": -1.3}, "Sb 5s": {"electrons_per_atom": 0.7, "centre_eV": -8.96, "lower_mark_eV": -9.1, "upper_mark_eV": -7.8}, "Sb 5p": {"electrons_per_atom": 1.1, "centre_eV": -5.9, "lower_mark_eV": -6.5, "upper_mark_eV": -4.0}, "O 2p": {"electrons_per_atom": 5.2, "centre_eV": -3.64, "lower_mark_eV": -6.2, "upper_mark_eV": -2.1}}, "shares_within_0.3_eV_of_the_valence_band_top_percent": {"O 2p": 55, "Mn 3d": 40, "Sb 5p": 1, "the rest": 4}, "shares_within_0.3_eV_of_the_conduction_band_bottom_percent": {"Mn 3d": 54, "O 2p": 39, "Sb 5p": 1, "the rest": 6}, "shares_of_the_highest_filled_state_percent": {"O 2p": 57, "Mn 3d": 39, "the rest": 3}, "shares_of_the_lowest_empty_state_percent": {"Mn 3d": 54, "O 2p": 37, "Sb 5p": 1, "the rest": 7}}, "ground_state": {"method": "r²SCAN+U", "program": "our DFT code", "energy_above_hull_meV_per_atom": 8, "magnetic_order": "antiferromagnetic"}, "notes_on_the_results": {"notes": ["The remaining notes are on the crystal's structure and ground state.", "The electrons with a U may settle in several states, and this is the lowest that a search found in this cell."]}, "run_times": {"this_property": ["Our DFT code, r²SCAN+U single point with density of states (24 atoms, 75 k-points, 924-point k-mesh for the density of states, spin-polarised): 5.1 min on 16 vCPUs (Intel Xeon)."]}}